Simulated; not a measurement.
{"formula": "Ba3Ta5O15", "space_group": "P4/mbm", "property": "orbital make-up of the electronic states", "method": {"name": "r²SCAN, with Löwdin's projections of the states", "program": "our DFT code", "known_error": "In our tests on 61 crystals, our DFT code and VASP agreed within 0.05 eV on a centre and 1 point on a share nine times in ten, but another choice of orbitals often changes a share by 10 to 60% of itself, and typically moves a centre by 0.1 eV, or by 0.3 for an early metal's d and 0.7 for a metal's p."}, "notes": ["Our DFT code projects the states on free atoms' orbitals, made orthogonal by Löwdin's method, and our own script averages over energy, so counts and shares are approximate.", "A shell's centre is the mean energy of the middle 80% of its filled states, over all its element's atoms, and its marks are the means around their 10% and 90% points. Its count includes its share of the bonds, so a formally empty shell has one too.", "What a shell has below the lowest energy that is counted, as in the 2s bands of N, O and F, is left out, so its count can be short.", "Energies are from the Fermi level, and states are counted down to −12 eV, or −17 for Ba 5p. A shell may have gaps between its marks, so its centre is a mean and needn't be a level. Weight in a distant band can pull a mark far out, and the centre too.", "Densities of states are of both spins, and are converged to about 5%, except beside narrow peaks and in dips. Those at the Fermi level are averaged over about 0.1 eV, so beside a steep edge they take in its tail.", "The rest of the states lies in shells that aren't named, such as most elements' outer s, or in no orbital, as between the atoms. Most metals' empty p shells aren't projected on, so their neighbours' counts and shares take in part of that weight.", "The empty d shell of Ba is projected on for the shares, and not for the counts.", "The d shell of Ba is wide enough to take in part of the neighbours' states, so its weight at the Fermi level can be too high.", "These states are calculated without spin–orbit coupling, which would split Ba 5p and Ta 5d."], "caution": "The crystal's structure or ground state is in some doubt; see the notes after the results.", "values": {"filled_shells": {"Ba 5p": {"electrons_per_atom": 5.9, "centre_eV": -14.14, "lower_mark_eV": -14.6, "upper_mark_eV": -12.3}, "Ta 5d": {"electrons_per_atom": 2.4, "centre_eV": -6.97, "lower_mark_eV": -8.6, "upper_mark_eV": -3.3}, "O 2p": {"electrons_per_atom": 5.0, "centre_eV": -5.8, "lower_mark_eV": -8.1, "upper_mark_eV": -4.1}}, "states_at_the_fermi_level_per_eV_per_atom": 0.1, "mean_states_per_eV_per_atom_in_ranges_from_the_fermi_level": {"−1.5 to 0 eV": 0.029, "−0.3 to 0 eV": 0.1, "0 to 0.3 eV": 0.15, "0 to 1.5 eV": 0.32}, "shares_at_the_fermi_level_percent": {"Ta 5d": 89, "O 2p": 8, "Ba 5d": 2, "the rest": 1}, "states_at_the_fermi_level_per_eV_per_atom_of_its_element": {"Ba 5d": 0.015, "Ta 5d": 0.43, "O 2p": 0.013}}, "structure": {"cell": {"a": 12.636, "c": 3.982}, "sites": [["Ba", "2a", 0, 0, 0], ["Ba", "4g", 0.1693, 0.6693, 0], ["Ta", "2c", 0, 0.5, 0.5], ["Ta", "8j", 0.0766, 0.2131, 0.5], ["O", "2d", 0, 0.5, 0], ["O", "4h", 0.2813, 0.7813, 0.5], ["O", "8i", 0.0779, 0.2084, 0], ["O", "8j", 0.0067, 0.6563, 0.5], ["O", "8j", 0.0683, 0.8595, 0.5]], "relaxed_in": "r²SCAN", "starting_structure": "a calculated one from the Materials Project"}, "ground_state": {"method": "r²SCAN", "program": "our DFT code", "energy_above_hull_meV_per_atom": 0, "magnetic_order": "none"}, "notes_on_the_results": {"notes": ["Within 1.5 eV of the Fermi level the density of states, per eV and atom and averaged over about 0.1 eV, is highest (0.56) at +1.30 eV. Unaveraged, it is under 0.002, as in a gap or a very light band, from about −3.49 to −0.49 eV.", "The remaining notes are on the crystal's structure and ground state.", "The ground state's Fermi level lies about 0.5 eV above a gap of about 3.0 eV, with 2 electrons between them for every 46 atoms. A functional without exact exchange, or a high symmetry, can spread out a carrier that the real crystal traps."]}, "run_times": {"this_property": ["Our DFT code, r²SCAN single point with density of states, 2 runs (46 atoms, 81 k-points, 612-point k-mesh for the density of states): 2.3 to 4.1 min each on 16 vCPUs.", "Of these, the runs added for the analysis of the shells used 37 vCPU-minutes.", "Of these, the runs added for the analysis of the Fermi level used 66 vCPU-minutes."]}}